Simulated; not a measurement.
{"formula": "TlNdP4O12", "space_group": "P2_1/c", "property": "relaxed structure and formation energy", "method": {"name": "r²SCAN", "program": "Our DFT code, and our DFT code for spin–orbit coupling", "known_error": "On compounds of trivalent lanthanides with 4f in the core in our tests, it missed measured volumes by 1.5% and five formation enthalpies by 0.1 eV per atom on average. Its competing phases and elements may have used any of our builds. Put on one zero, their energies agreed within 0.13 meV per atom in nine of ten, but about one magnetic run in fifty ended in another state."}, "notes": ["A learned potential took the relaxation's first steps, and DFT finished it. No distortion of lower symmetry was looked for, except any that an order of spins or orbitals brings, so the crystal may be unstable against one.", "The values with spin–orbit coupling rest on a further run, with no atom moved. All the others leave it out. In our tests on six compounds, our DFT code and VASP differed by 0.01 eV per atom on average in the coupling's effect on the formation energy.", "The hull is built from a list of measured and predicted phases of these elements, in the same method. Most of those were relaxed by a learned potential and then loosely by DFT, which in a few left the potential's cell as it was.", "A label such as P1 counts that element's sites, in the structure's order.", "Our list of phases has no other structure of this formula, so none was compared.", "Nd is calculated as trivalent, with its 4f electrons held in the core, so their moment and levels are left out. Its PAW file is pslibrary's, regenerated with an added f projector that was set by agreement with VASP.", "The gap in r²SCAN is usually too narrow, but the 4f levels that are left out, above all Pr's and Tb's, can really lie inside a wide gap, and make the real one narrower still.", "With spin–orbit coupling a gap in r²SCAN is usually too narrow, so it needn't be nearer the real one than the gap without."], "values": {"formation_energy_eV_per_atom": -2.532, "energy_above_hull_meV_per_atom": 0, "band_gap_eV": 5.85, "gap_is_direct": false, "least_direct_gap_eV": 5.86, "density_g_per_cm3": 4.38, "volume_Å3_per_atom": 13.99, "magnetic_order_without_4f_moments": "none", "formation_energy_with_spin_orbit_eV_per_atom": -2.522, "band_gap_with_spin_orbit_eV": 5.35, "least_direct_gap_with_spin_orbit_eV": 5.41, "dimensions_of_bonding": 3, "is_polar": false, "nearest_neighbours_Å": {"P–O": 1.49, "Nd–O": 2.39, "Tl–O": 2.77}, "neighbours": {"Tl": "9 O at 2.77 to 3.40 Å [2 more O at 3.54 to 3.61 Å]", "Nd": "8 O at 2.39 to 2.48 Å [NdO₈ square antiprism]", "P1, P2, P3 and P4": "4 O at 1.49 to 1.61 Å", "O1, O4, O6 and O7": "2 P at 1.59 to 1.61 Å (126 to 134° apart)", "O2, O3 and O9": "1 P at 1.49 Å, 1 Nd at 2.43 to 2.48 Å and 1 Tl at 2.89 to 3.21 Å", "O5 and O8": "1 P at 1.49 Å and 1 Nd at 2.39 to 2.45 Å", "O10 and O11": "1 P at 1.49 Å, 1 Nd at 2.45 to 2.47 Å and 1 Tl at 2.77 to 2.83 Å", "O12": "1 P at 1.49 Å, 1 Nd at 2.45 Å and 1 Tl at 3.28 Å"}, "shortest_distances_of_other_pairs_Å": {"Tl–P": 3.48}, "lowest_mixture_of_other_formulas": [{"formula": "NdP3O9", "space_group": "C222_1", "share_of_atoms": 0.722, "formation_energy_eV_per_atom": -2.713, "structure_is_from": "the Materials Project"}, {"formula": "TlPO3", "space_group": "P-42_1c", "share_of_atoms": 0.278, "formation_energy_eV_per_atom": -1.987, "structure_is_from": "the Materials Project"}], "energy_above_that_mixture_meV_per_atom": -21}, "structure": {"cell": {"a": 10.475, "b": 9.081, "c": 12.959, "beta": 125.19}, "sites": [["Tl", "4e", 0.2521, 0.0652, 0.0409], ["Nd", "4e", 0.3156, 0.7271, 0.8159], ["P", "4e", 0.0234, 0.0233, 0.2749], ["P", "4e", 0.1978, 0.6027, 0.0223], ["P", "4e", 0.3181, 0.1736, 0.359], ["P", "4e", 0.3843, 0.0978, 0.7393], ["O", "4e", 0.0395, 0.5421, 0.8973], ["O", "4e", 0.0676, 0.5889, 0.7167], ["O", "4e", 0.1358, 0.5885, 0.3074], ["O", "4e", 0.1495, 0.1546, 0.3333], ["O", "4e", 0.1601, 0.7018, 0.0926], ["O", "4e", 0.2646, 0.0519, 0.5955], ["O", "4e", 0.2727, 0.2069, 0.7513], ["O", "4e", 0.3004, 0.658, 0.9861], ["O", "4e", 0.3675, 0.0357, 0.3295], ["O", "4e", 0.4195, 0.2448, 0.4855], ["O", "4e", 0.4272, 0.5318, 0.3245], ["O", "4e", 0.4863, 0.6845, 0.7467]], "relaxed_in": "r²SCAN", "before_relaxation": {"source": "a calculated one from the Materials Project", "space_group": "P2_1/c", "cell": {"a": 10.616, "b": 9.139, "c": 13.105, "beta": 125.1}, "sites": [["Tl", "4e", 0.2479, 0.0628, 0.0392], ["Nd", "4e", 0.3163, 0.7279, 0.8167], ["P", "4e", 0.0261, 0.0237, 0.2764], ["P", "4e", 0.1998, 0.6049, 0.0226], ["P", "4e", 0.3187, 0.174, 0.3589], ["P", "4e", 0.3855, 0.097, 0.7389], ["O", "4e", 0.0428, 0.5424, 0.8987], ["O", "4e", 0.07, 0.5882, 0.7178], ["O", "4e", 0.1325, 0.5883, 0.3045], ["O", "4e", 0.1505, 0.1568, 0.3332], ["O", "4e", 0.1627, 0.7049, 0.0927], ["O", "4e", 0.2657, 0.05, 0.5959], ["O", "4e", 0.2745, 0.208, 0.7503], ["O", "4e", 0.3009, 0.6608, 0.9857], ["O", "4e", 0.3665, 0.0344, 0.3302], ["O", "4e", 0.4198, 0.246, 0.4845], ["O", "4e", 0.4278, 0.532, 0.3244], ["O", "4e", 0.4867, 0.6831, 0.7492]]}}, "notes_on_the_results": {"notes": ["Through its 9 O, Tl shares a face with 1 Nd, edges with 1 Nd and 5 P, and corners with 2 Tl, 2 Nd and 1 P. Through its 8 O, Nd shares a face with 1 Tl, an edge with 1 Tl, and corners with 2 Tl and 8 P. Through its 4 O, P1 shares an edge with 1 Tl, and corners with 1 Tl, 2 Nd and 2 P (P–O–P 126 to 133°). Through its 4 O, P2 shares corners with 2 Nd and 2 P (P–O–P 126 to 134°). Through their 4 O, P3 and P4 each share edges with 2 Tl, and corners with 2 Nd and 2 P (P–O–P 129 to 134°).", "The formation energy is relative to hcp Tl, double hcp Nd, black P (measured enthalpies usually start from red P or else from white P, which lies higher) and O₂ molecules.", "The relaxed crystal is itself among the listed phases, one from the Materials Project, and the Materials Project or the COD lists a sample in its space group.", "Formation energies here have false steps from one lanthanide to the next. In our tests against measurement, and relative to La₂O₃, the sesquioxides in plain r²SCAN are bound too weakly by 0.4 eV for each Pr, 0.25 for Nd and 0.1 for Sm, and too strongly for Tb to Tm. The steps are smaller in alloys. The energy above the hull mostly cancels these steps. These calculations overstate the lanthanides' contraction. In our r²SCAN tests against measured cells, insulators' volumes were typically 2% too large with Pr or Nd and 1 to 2% too small with Dy to Tm, against 0.5% too large with Y, La or Lu.", "No moments survive from a start with parallel spins.", "The band gap is indirect, from the zone-boundary point k = (0, 0.5, 0) to the zone-boundary point k = (0, 0.5, 0.5). At their nearest, the two edges' k-points lie 0.30 Å⁻¹ apart. The least direct gap lies at the zone-boundary point k = (0, 0.5, 0.5). Here k is in the reciprocal axes of the conventional cell.", "The earlier builds can't add it with PAW files that hold 4f electrons in the core. The two runs' gaps are 5.36 eV with the coupling and 5.86 eV without it, and the gap that is given adds that change to the ground state's own."]}, "run_times": {"relaxation_and_ground_state": ["The learned potential PET-OMat, first guess at the structure, which DFT may not use (72 atoms): 19 s on 4 vCPUs (AMD EPYC).", "Our DFT code, r²SCAN single point (72 atoms, 12 k-points, spin-polarised): 24 s on 16 vCPUs (AMD EPYC).", "Our DFT code, r²SCAN relaxation, 2 runs (72 atoms): 38 s (36 k-points, 2 steps) and 43 s (12 k-points, 9 steps) on 16 vCPUs (AMD EPYC).", "Our DFT code, r²SCAN single point with band energies, 2 runs (72 atoms, 12 k-points): 45 s (bands at 31 k-points) and 50 s (bands at 50 k-points) on 16 vCPUs (AMD EPYC).", "Our DFT code, r²SCAN single point with band energies (72 atoms, 8 k-points, bands at 13 k-points): 28 s on 16 vCPUs (Intel Xeon).", "Our DFT code, r²SCAN+SOC single point with band energies (72 atoms, 8 k-points, bands at 13 k-points, with a search for the band edges over many further k-points): 20 min on 16 vCPUs (Intel Xeon).", "Together these used 6.3 vCPU-hours."]}}